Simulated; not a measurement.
{"formula": "HfZrNi", "space_group": "Fmmm", "property": "optical response and colour of a metal", "method": {"name": "r²SCAN", "program": "dft", "known_error": "In our tests on 21 metals, its reflectance near 633 nm missed the measured one by 4 percentage points in the median, but by 19 to 28 in copper, TiN and AuAl₂, and in an earlier test by 38 in VN."}, "notes": ["The spectrum is that of independent particles, without local fields or spin–orbit coupling. The free electrons' damping isn't calculated, but taken as 0.1 eV. The transitions between bands are smeared by 0.1 eV, and their lifetimes, which would smooth peaks and dips, are left out.", "A reflectance is a flat surface's at normal incidence, and the colour is that of its mirror reflection in daylight. They and ε are means over polarisations. The film is free-standing and has that mean ε, and the sunlight is AM1.5G. The sphere is far smaller than the wavelength, and a value for a range is a mean over photon energy.", "The lowest plasmon is taken as the first energy at which ε₁ rises through zero with an ε₂ under 2, or under 5 if that zero is sharp. The strongest peak of energy loss can lie far higher. Over 8 eV ε₁ often grazes zero, so the plasmon can be many eV wide, and another zero could have counted. Its energy hasn't been tested against measurement."], "structure": {"cell": {"a": 5.21, "b": 8.805, "c": 9.419}, "sites": [["Hf", "8i", 0, 0, 0.1612], ["Zr", "8h", 0, 0.3338, 0], ["Ni", "8f", 0.25, 0.25, 0.25]], "relaxed_in": "r²SCAN", "starting_structure": "a calculated one from the Alexandria database"}, "values": {"unscreened_plasma_energy_of_free_electrons_eV": 2.68, "least_unscreened_plasma_energy_over_polarisations_eV": 2.61, "polarisation_of_plasmon_and_onset": "none, as they are those of the mean ε", "lowest_plasmon_eV": 16.6, "interband_onset_eV": null, "reflectance_percent": {"450 nm": 54, "550 nm": 59, "633 nm": 64, "650 nm": 65}, "permittivity_at_633_nm": {"ε1": -8.7, "ε2": 23}, "interband_ε2": {"0.5 eV": 116, "0.75 eV": 85, "1 eV": 57, "1.25 eV": 44, "1.5 eV": 35, "2 eV": 22, "3 eV": 13, "5 eV": 6.8}, "plasmonic_quality_−ε1/ε2_at_633_nm": 0.37, "colour_CIELAB": {"L*": 82, "a*": 1, "b*": 5, "C*": 5}, "sunlight_absorbed_by_an_opaque_piece_percent": 34, "daylight_through_a_10_nm_film_percent": 22, "width_of_hyperbolic_range_eV": 0.0, "absorption_of_a_small_sphere_in_water_um2_per_um3": {"400 to 700 nm": 16, "700 to 1350 nm": 3.6}, "mean_interband_ε2_from_800_to_2500_nm": 64}, "ground_state": {"method": "r²SCAN", "program": "dft", "energy_above_hull_meV_per_atom": 19, "magnetic_order": "none"}, "notes_on_the_results": {"notes": ["The free electrons' plasma energy is 2.68 eV (2.6 along a, 2.7 along b and 2.7 along c). The mean ε₁ first rises through zero at 0.18 eV, but with an ε₂ of 300 that is too damped to count as a plasmon. The lowest zero that is sharp, or has little loss, is the plasmon at 16.60 eV.", "The mean ε₂ of the transitions between bands is already over 1 at 0.3 eV, the lowest energy that is looked at, so no onset is given. A clear window, in which it stays under 1 just above the plasmon, is looked for only where the plasmon lies under 5 eV.", "At 633 nm, depending on the polarisation, it reflects 66% along a, 64% along b and 63% along c, a contrast of 3 points.", "The absorption of a small sphere of it in water has no strong, clear peak between 0.5 and 5 eV, but rises to 72 μm² per μm³ by 5 eV. The sphere's plasmon needs ε₁ near −3.5 and a small ε₂.", "From 4.78 eV to 5.71 eV, ε₁ is negative for one polarisation and positive for another, and that is the widest of several such stretches. But to count as hyperbolic it has to be larger in size than ε₂ in both, and no such range is 0.05 eV wide. Within that stretch it comes nearest at 4.92 eV, where ε is −3.1 + 8.1i along a, −3.4 + 6.3i along b and 0.58 + 6.3i along c."]}, "run_times": {"this_property": ["r²SCAN single point with independent-particle optics (6 atoms, 576 k-points, 288-point k-mesh for the optics, 120 bands, k·p interpolation between the k-points): 1.7 min on 4 vCPUs (AMD EPYC)."]}}